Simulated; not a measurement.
{"what": "the O 1s and Si 2p XPS lines at a defect", "defect": "a dangling bond on O, backed by one Si", "place": "5.4 Å into the amorphous SiO₂ from interface 1, squeezed Si(001) under SiO₂", "stack": "SiO₂ on squeezed Si(001)", "series": ["XPS lines: the dangling bond left at site 115 in a stack of SiO₂ on Si(001) (model 3), and in stacks of the same bonding, by the stack's biaxial strain", "XPS lines: the dangling bonds of one stack, in a stack of SiO₂ on squeezed Si(001)"], "model": "The clean cell has 208 atoms and is 10.7 × 10.7 Å in the plane. It repeats 18 Å of Si and 12 Å of amorphous SiO₂, with no vacuum. In the plane the Si is squeezed by 1.5% from r²SCAN's lattice constant (a = 5.444 Å), and the oxide with it. The film is one small, fully bonded network of about 2.2 g/cm³, which stands in for the glass. The channel's atoms with one, two and three bonds to O number 2, 5 and 2 at interface 1, and 2, 5 and 0 at interface 2. The cell has the bonds of a model of SiO₂ on Si(001). That is one of 48 networks that were annealed by switching bonds under a model of springs, with six H atoms on chosen sorts of site. The learned potential PET-MAD relaxed the lowest, and r²SCAN chose among eight for a low energy, a clean gap, a small field in the channel and a usual density. The cell was aged until 47 anneals and pushes with PET-MAD proposed nothing that r²SCAN put 0.01 eV lower. r²SCAN then relaxed its atoms and its period. A real interface has many local structures, and this is only one. The disorder of so small a cell leaves a built-in field of about 0.5 V/nm in the film, in HSE06, which shifts its levels with depth.", "method": "XPS binding energies by ΔSCF in VASP 6.6.1, with plane waves to 420 eV and PAW potentials, in the screened hybrid HSE06, the meta-GGA r²SCAN and the GGA PBEsol, each self-consistent. A binding energy is the total energy with one core electron taken from one atom, less the ground state's, with the atoms held. The valence electrons relax about the hole. The hole is spherical and has no spin, and the other core electrons are frozen, so there are no multiplets, spin–orbit splittings, satellites or widths. The structures were relaxed beforehand in our DFT code's HSE06. The runs have the one k-point (¼, ¼, ¼). The electron leaves the cell, and the hole's periodic images are removed by this study's own solution of Komsa and Pasquarello's model, with the layers' calculated optical permittivities. That leaves a lone hole at its nearest interface, with the thick layer on each side going on for ever, and with any layer of under 8.5 Å between them as it is. No layer has free carriers. The defect has the lowest form that a search found near its site, from starts that were built by rule or proposed by learned potentials. It's named as it was built, and its bonds show what it became. Only a few of the added and near atoms have a hole. Most near ones were picked for a bond to an added atom or for the largest change of their potential in our DFT code, so they aren't typical. Each charge has the spin that a search for lower electronic states found in our DFT code, and keeps it with the hole. Of the charges that stayed at the defect, those given are up to three that HSE06 has lowest as the Fermi level crosses the gap of Si, with the one at its top, and the neutral one of a bare O vacancy. None under −4 was tried, and those over +4 only for some impurities and added protons. The defect's own images are removed by that model too, with static permittivities, and its cell is lined up with the clean stack at the far atoms. The PAW files are H, O and Si_GW. VASP's warning from BRMIX comes once, as a charged cell's run starts from neutral atoms' densities, and is harmless there. Where mixing didn't settle, a run went on by direct minimisation, and any error from FEXCP is that first try's.", "known_errors": "Against measurements, this study's HSE06 values (r²SCAN's at metals) were off on average by 0.32 eV (28.4%) in 55 shifts of atoms at interfaces or defects (with the right sign in 50 of the 51 of 0.3 eV or more), 0.33 eV (12.1%) in 16 shifts between layers (with the right sign in 16 of the 16 of 0.3 eV or more) and 0.42 eV (42% of a typical shift of 1 eV) in 38 lines counted from another element's or from a metal's Fermi level. Our marks are 25% with nine right signs in ten for each of the first two groups, and 0.5 eV for the third. By those, the first misses. Without GeO₂'s values, whose miss led us to change Ge's PAW file, the first group was 0.29 eV (26.6%) off, and the first misses. 49 more measured values have no calculated one. A measured peak's assignment to a bonding is itself often inferred, and some were measured on another shell, as Ga's and Ge's 3d. Of the shifts in the first two groups, O's 12 were 0.50 eV (32.1%) off; Si's 36 were 0.20 eV (10.8%) off. As a test of the frozen core, HSE06's shifts between gas molecules were set against all-electron ΔSCF in PySCF: O 1s was, on average over 15 shifts, 0.02 eV (1%) off; Si 2p was, on average over 5 shifts, 0.26 eV (12%) too large. In r²SCAN, a cell of twice the area moved six shifts in three clean stacks by up to 0.04 eV (4% of a shift of 1 eV), and a 4 × 4 mesh of k-points by up to 0.01. A shift between two layers includes this model's interface dipole. Its error can only be judged from the band offsets, which have the functional's own error too. Over this study's defects the size checks average 0.02, 0.03 and 0.07 eV at charges 0, ±1 and ±2 (about 9, 3 and 6% of the initial-state changes), though far-reaching forms have none. At ±3 and ±4, where few have one, the correction for the defect's images averages 0.4 eV (25%). No higher charge has one, so those are the least sure. ", "conventions": "A shift is positive where the binding energy is higher, and counts from a layer's mean line in the clean stack: O 1s from that of the amorphous SiO₂ and Si 2p from that of the Si. A mean line is that of the layer's regular inner atoms, with their mean initial state and the mean screening of up to three of them. A shift's initial-state part is that of the core's Kohn–Sham level in the ground state, and its final-state part is the rest, which comes from how the hole is screened. Each binding energy is calculated as a difference from the same line in a gas, and put on an absolute scale by the measured O 1s at 539.9 eV in H₂O (as given in Huang, J. Chem. Theory Comput., 20, 7990, 2024) and Si 2p at 107.3 eV in SiH₄ (as given in Ozaki, arXiv:1607.05544, 2016). A shift uses no measured value. The valence edge of Si is its bulk's, at the layer's middle in the clean stack, in each functional's own bands, and a crystal's includes spin–orbit coupling. Its distance from this cell's last filled level is our DFT code's, with r²SCAN's for PBEsol. A measurement from the Fermi level is higher by that level's height over the edge. An IAO charge is an atom's charge in our DFT code's intrinsic atomic orbitals, in HSE06, without the hole. Atoms keep their numbers in the clean stack. A depth counts from the plane that divides two layers, which an interface's own atoms can lie on either side of. Both interfaces are squeezed Si(001) under SiO₂. Added atoms follow the last. A change is an atom's binding energy with the defect, less its own in the clean stack. Places in Å count from the defect's centre, with z across the layers. A size check is what a cell of twice the area, relaxed again, would add to a line's initial-state part, going by the potential at that atom in our DFT code's HSE06. The values don't include it.", "mean_lines_of_the_clean_stack": [{"line": "Si 2p", "layer": "Si", "inner_atoms": 72, "of_which_a_hole_counts_in_the_mean": 1, "shift_eV": "the zero", "Si 2p binding energy from the valence edge of Si, eV": {"HSE06": 99.18, "r²SCAN": 99.31, "PBEsol": 99.63}, "standard_deviation_of_their_initial_state_shifts_in_PBEsol_eV": 0.08, "slope_of_the_layer's_initial_state_shifts_along_z_in_PBEsol_eV_per_nm": -0.03, "part of the line that is screening by the other layers, in the continuum model, eV": 0.02}, {"line": "Si 2p", "layer": "amorphous SiO₂", "inner_atoms": 17, "of_which_a_hole_counts_in_the_mean": 3, "shift_eV": {"HSE06": 4.2, "r²SCAN": 4.31, "PBEsol": 3.92}, "Si 2p binding energy from the valence edge of Si, eV": {"HSE06": 103.37, "r²SCAN": 103.62, "PBEsol": 103.55}, "standard_deviation_of_their_initial_state_shifts_in_PBEsol_eV": 0.21, "slope_of_the_layer's_initial_state_shifts_along_z_in_PBEsol_eV_per_nm": 0.63, "part of the line that is screening by the other layers, in the continuum model, eV": -0.21}, {"line": "O 1s", "layer": "amorphous SiO₂", "inner_atoms": 28, "of_which_a_hole_counts_in_the_mean": 3, "shift_eV": "the zero", "O 1s binding energy from the valence edge of Si, eV": {"HSE06": 532.43, "r²SCAN": 532.74, "PBEsol": 532.91}, "standard_deviation_of_their_initial_state_shifts_in_PBEsol_eV": 0.15, "slope_of_the_layer's_initial_state_shifts_along_z_in_PBEsol_eV_per_nm": 0.63, "part of the line that is screening by the other layers, in the continuum model, eV": -0.21}], "the_same_atoms_in_the_clean_stack": [{"atom": "O114", "place": "5.4 Å into the amorphous SiO₂ from interface 1", "bonds_angstrom": {"H115": 0.96, "Si124": 1.612}, "bond_angles_degrees": [120], "iao_charge": -0.86, "O 1s shift, eV": {"HSE06": -0.13, "r²SCAN": -0.13, "PBEsol": -0.19}, "parts_of_PBEsol's_shift_eV": {"initial_state": -0.51, "final_state": 0.32}}, {"atom": "Si124", "place": "3.9 Å into the amorphous SiO₂ from interface 1", "bonds_angstrom": {"O177": 1.603, "O114": 1.612, "O157": 1.617, "O166": 1.631}, "iao_charge": 1.84, "Si 2p shift, eV": {"HSE06": 3.77, "r²SCAN": 3.88, "PBEsol": 3.51}, "parts_of_PBEsol's_shift_eV": {"initial_state": 1.09, "final_state": 2.42}}], "with_the_defect": [{"charge": "−1", "net_spin_moment_mu_B": 0, "Fermi levels at which our DFT code's HSE06 has it lowest of the charges that stayed at the defect, in eV over the valence edge of Si where that layer comes nearest, in a gap of 0.95 eV": [0.0, 0.95], "place": "5.4 Å into the amorphous SiO₂ from interface 1", "atoms_with_a_hole": [{"atom": "O114", "which": "0.0 Å from the defect's centre", "place": "5.4 Å into the amorphous SiO₂ from interface 1", "bonds_angstrom": {"Si124": 1.531}, "iao_charge": -1.06, "O 1s shift, eV": {"HSE06": -5.46, "r²SCAN": -5.4, "PBEsol": -5.23}, "parts_of_PBEsol's_shift_eV": {"initial_state": -4.62, "final_state": -0.61}, "change_eV": {"HSE06": -5.33, "r²SCAN": -5.27, "PBEsol": -5.03}, "parts_of_PBEsol's_change_eV": {"initial_state": -4.11, "final_state": -0.92}, "size_check_eV": -0.03}, {"atom": "Si124", "which": "1.5 Å from the defect's centre", "place": "4.0 Å into the amorphous SiO₂ from interface 1", "bonds_angstrom": {"O114": 1.531, "O177": 1.66, "O157": 1.672, "O166": 1.681}, "iao_charge": 1.72, "Si 2p shift, eV": {"HSE06": 1.02, "r²SCAN": 1.16, "PBEsol": 0.89}, "parts_of_PBEsol's_shift_eV": {"initial_state": -1.43, "final_state": 2.32}, "change_eV": {"HSE06": -2.75, "r²SCAN": -2.72, "PBEsol": -2.61}, "parts_of_PBEsol's_change_eV": {"initial_state": -2.52, "final_state": -0.09}, "size_check_eV": -0.02}], "near_atoms_angstrom": {"O114": [0.0, 0.0, 0.0], "Si124": [0.2, 0.57, -1.41], "O177": [-0.8, -0.02, -2.59], "O157": [1.71, 0.34, -2.1], "O166": [-0.01, 2.22, -1.62], "O148": [1.29, 1.61, 2.35], "O162": [-0.69, -0.03, 3.14], "O168": [2.01, 2.54, 0.01], "Si126": [0.8, 3.28, -0.75], "Si138": [-1.43, -1.4, -3.05], "Si127": [3.12, -0.32, -1.9], "Si142": [0.6, 0.84, 3.54], "Si119": [2.43, 2.39, 1.54], "O158": [3.72, -0.23, -0.4], "O192": [-0.74, -2.76, -2.48], "O149": [-3.54, -1.81, -0.07], "O147": [-0.08, 3.99, 0.41]}, "PBEsol's initial-state changes of the near atoms' lines, with no hole, eV": {"O114 1s": -4.11, "Si124 2p": -2.52, "O177 1s": -1.37, "O157 1s": -1.45, "O166 1s": -1.49, "O148 1s": -1.17, "O162 1s": -0.82, "O168 1s": -0.99, "Si126 2p": -0.99, "Si138 2p": -0.85, "Si127 2p": -0.89, "Si142 2p": -0.79, "Si119 2p": -0.91, "O158 1s": -0.74, "O192 1s": -0.67, "O149 1s": -0.54, "O147 1s": -0.74}}], "agreement_of_the_functionals_on_the_changes": {"margin": 0.1, "all methods": {"on_each_atom's_sign": {"agree": 2, "disagree": 0}, "on_each_pair's_order": {"agree": 1, "disagree": 0}}, "r²SCAN against HSE06": {"on_each_atom's_sign": {"agree": 2, "disagree": 0}, "on_each_pair's_order": {"agree": 1, "disagree": 0}, "mean_difference": 0.045, "mean_absolute_difference_as_percent_of_the_mean_size": 1.1, "mean_absolute_difference_in_changes_between_atoms_as_percent_of_their_mean_size": 1.2}, "PBEsol against HSE06": {"on_each_atom's_sign": {"agree": 2, "disagree": 0}, "on_each_pair's_order": {"agree": 1, "disagree": 0}, "mean_difference": 0.22, "mean_absolute_difference_as_percent_of_the_mean_size": 5.4, "mean_absolute_difference_in_changes_between_atoms_as_percent_of_their_mean_size": 6.2}}, "median minutes for one hole on 32 CPUs, with each functional starting from the last one's orbitals": {"PBEsol": 2.0, "r²SCAN": 3.0, "HSE06": 9.9}, "run_times": ["single points of the ground state in VASP, in PBEsol, then r²SCAN, then HSE06, 2 runs (207 to 208 atoms): 1,296 to 2,055 s each on 32 vCPUs (AMD EPYC, Intel Xeon).", "single points with a core hole in VASP, in PBEsol, then r²SCAN, then HSE06, 11 runs (207 to 208 atoms): 728 to 1,155 s each on 32 vCPUs (AMD EPYC, Intel Xeon)."]}